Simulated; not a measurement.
{"formula": "ZrS2", "space_group": "P-3m1", "property": "core-level binding energy in X-ray photoemission", "of": {"line": "Zr 3d5/2"}, "method": {"name": "HSE06 without the valence electrons' spin–orbit coupling, with a core electron taken out of one atom in a supercell of 54 atoms, and the valence electrons relaxed (ΔSCF)", "program": "dft", "known_error": "In our tests without moments, this calculation in HSE06 put 15 measured lines of elements past Ti too low by 0.4 to 2.8 eV, so only differences between one element's crystals should be set against measurements."}, "notes": ["The hole leaves the supercell charged. The DFT code adds 0.23 eV for its periodic images, with the electrons' permittivity of 5.1 to 9.6 that it gives in r²SCAN.", "Counted from the valence band's top, an energy tells as much of that top as of the atom's charge, and a spectrum that is counted from the Fermi level would lie higher.", "The energies are the calculation's own, with no measured line to set their scale. In the supercell, the DFT code's search for a lower state of the electrons was off. Satellites, vibrations and surfaces are left out.", "The remaining notes are on the crystal's structure and ground state.", "The gap in r²SCAN+rVV10 is typically 20 to 30% too narrow, by our tests."], "values": {"binding_energy_from_the_valence_band_top_eV": 179.25, "counted_from": "the valence band's top"}, "structure": {"cell": {"a": 3.674, "c": 5.862}, "sites": [["Zr", "1a", 0, 0, 0], ["S", "2d", "1/3", "2/3", 0.2461]], "relaxed_in": "r²SCAN+rVV10", "starting_structure": "a calculated one from the Materials Project"}, "ground_state": {"method": "r²SCAN+rVV10", "program": "dft", "energy_above_hull_meV_per_atom": 0, "magnetic_order": "none"}, "notes_on_the_results": {"notes": ["The same calculation in plain r²SCAN gives 180.72 eV. Part of that difference is the core's own, and alike in all of the element's crystals."]}, "run_times": {"this_property": ["HSE06 single point (3 atoms, 196 k-points): 7 s on 16 vCPUs (AMD EPYC).", "r²SCAN DFPT permittivity and Born charges with their ground state (3 atoms, 576 k-points, 576-point k-mesh for the density and further k-points of its own for the field's response): 10 s on 4 vCPUs (AMD EPYC).", "pydefect, image-charge correction: 2 s on 4 vCPUs (AMD EPYC).", "HSE06 ΔSCF core-level binding energy from a ground state and a spin-polarised core-hole run (54 atoms, 9 k-points): 7.4 min on 32 vCPUs (AMD EPYC).", "r²SCAN+rVV10 single point (3 atoms, 162 k-points): 5 s on 4 vCPUs (AMD EPYC).", "r²SCAN single point (3 atoms, 162 k-points): 4 s on 4 vCPUs (AMD EPYC).", "r²SCAN ΔSCF core-level binding energy from a ground state and a spin-polarised core-hole run (54 atoms, 9 k-points): 39 s on 16 vCPUs (AMD EPYC).", "Together these used 4.2 vCPU-hours."]}}